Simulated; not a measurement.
{"formula": "NbPt", "space_group": "Pmma", "property": "phonon spectrum", "method": {"name": "harmonic phonons by finite displacements in r²SCAN", "program": "The DFT code for the forces and phonopy 4.13 for the interpolation, with our own scripts for the force constants and sums", "known_error": "In our tests on crystals that r²SCAN makes magnetic metals, the highest optical frequency at Γ, without any longitudinal shift, was typically 4% from the measured one and at worst 19% (12 crystals), but it gave a stable ferromagnet (hcp Co) a large imaginary mode in two programs."}, "notes": ["The force constants are from frozen waves at 12 distinct wavevectors, on a superlattice that is at least 9 Å across.", "The electrons are smeared by 0.15 eV, which weakens any anomaly that comes from the Fermi surface.", "On a superlattice under 10 Å across the displacements may be off by 5% or more, since it has few of the long waves on which they rest.", "The sums over the modes are given whether or not the crystal survives to each temperature, and leave out anharmonicity, thermal expansion, the electrons' part and the spins' part.", "The k-points can move a metal's low modes far: in our tests a denser mesh raised one by half in one metal, and made a large imaginary one real in another.", "The spectrum is that of this magnetic state, and weak moments that the real metal lacks could hide an instability.", "An instability that the Fermi surface causes between the calculated wavevectors could be missed, as could a weak one to a uniform strain.", "The Debye temperature is that of a Debye spectrum with the same mean frequency, and can lie far from the usual one, which rests on the sound waves.", "The dispersion's lines are in the reciprocal axes of the conventional cell, and run from Γ up to the wave that doubles the primitive cell. A point with * is interpolated, which is least sure for the lowest branches, and can make a real mode imaginary. On a superlattice under 10 Å across, a low mode with * can be off by half or more, as one was in our test of HfVGe.", "Wavevectors q are in the reciprocal axes of the conventional cell.", "The values leave out spin–orbit coupling.", "The remaining notes are on the crystal's structure and ground state.", "A real form can lie above another if it is made at high pressure or temperature. DFT can also misrank two forms, as r²SCAN puts rutile above anatase, and hcp Co above bcc."], "caution": "The crystal's structure or ground state is in some doubt; see the notes after the results.", "structure": {"cell": {"a": 4.655, "b": 2.785, "c": 5.028}, "sites": [["Nb", "2e", 0.25, 0, 0.1795], ["Pt", "2f", 0.25, 0.5, 0.6728]], "relaxed_in": "r²SCAN", "starting_structure": "a calculated one from the Materials Project"}, "values": {"has_imaginary_modes": false, "highest_frequency_cm-1": 261, "optical_frequencies_at_gamma_cm-1": [85, 91, 93, 128, 143, 170, 173, 204, 204], "frequencies_at_zone_boundary_cm-1": {"q = (0, 0, 1/2)": [52, 67, 81, 85, 115, 117, 134, 136, 186, 197, 197, 213], "q = (1/2, 0, 0)": [76, 76, 86, 86, 112, 112, 117, 117, 177, 177, 213, 213], "q = (1/2, 0, 1/2)": [93, 93, 101, 101, 119, 119, 119, 119, 175, 175, 236, 236], "q = (0, 1/2, 1/2)": [99, 110, 111, 127, 128, 155, 170, 179, 187, 193, 233, 236], "q = (1/2, 1/2, 1/2)": [100, 100, 127, 127, 132, 132, 146, 146, 201, 201, 226, 226], "q = (1/2, 1/2, 0)": [104, 104, 132, 132, 136, 136, 180, 180, 198, 198, 230, 230], "q = (0, 1/2, 0)": [104, 108, 127, 131, 156, 158, 162, 180, 192, 195, 213, 261]}, "dispersion_cm-1": {"(ζ, 0, 0)": {"ζ = 0": [0, 0, 0, 85, 91, 93, 128, 143, 170, 173, 204, 204], "ζ = 1/8*": [22, 24, 47, 87, 93, 94, 124, 141, 170, 175, 205, 205], "ζ = 1/4*": [45, 45, 86, 87, 98, 101, 115, 136, 170, 179, 207, 208], "ζ = 3/8*": [63, 67, 83, 102, 107, 108, 108, 127, 172, 180, 211, 212], "ζ = 1/2": [76, 76, 86, 86, 112, 112, 117, 117, 177, 177, 213, 213]}, "(0, ζ, 0)": {"ζ = 0": [0, 0, 0, 85, 91, 93, 128, 143, 170, 173, 204, 204], "ζ = 1/8*": [36, 42, 76, 98, 107, 118, 126, 158, 169, 173, 199, 205], "ζ = 1/4": [74, 76, 114, 125, 132, 137, 166, 166, 172, 191, 198, 203], "ζ = 3/8*": [97, 98, 125, 129, 157, 158, 161, 172, 190, 196, 201, 243], "ζ = 1/2": [104, 108, 127, 131, 156, 158, 162, 180, 192, 195, 213, 261]}, "(0, 0, ζ)": {"ζ = 0": [0, 0, 0, 85, 91, 93, 128, 143, 170, 173, 204, 204], "ζ = 1/8*": [18, 23, 44, 89, 90, 93, 130, 142, 172, 176, 203, 206], "ζ = 1/4*": [35, 43, 81, 88, 89, 101, 133, 140, 177, 184, 202, 210], "ζ = 3/8*": [47, 59, 85, 86, 106, 112, 136, 137, 183, 193, 199, 213], "ζ = 1/2": [52, 67, 81, 85, 115, 117, 134, 136, 186, 197, 197, 213]}}, "density_of_states": {"bin_width_cm-1": 20, "percent_of_modes": [0, 0, 1, 3, 10, 17, 18, 8, 15, 10, 12, 4, 1, 0]}, "mean_frequency_cm-1": 147, "mean_frequency_by_element_cm-1": {"Nb": 173, "Pt": 122}, "debye_temperature_of_the_mean_frequency_K": 283, "widest_gap_cm-1": 0, "zero_point_energy_meV_per_atom": 27.4, "vibrational_free_energy_meV_per_atom": {"50 K": 27, "100 K": 23, "200 K": 3, "298 K": -29, "600 K": -169, "1000 K": -414}, "vibrational_entropy_J_per_K_mol_atoms": {"50 K": 3.1, "100 K": 11.9, "200 K": 26.0, "298 K": 35.3, "600 K": 52.3, "1000 K": 65.0}, "isochoric_heat_capacity_J_per_K_mol_atoms": {"50 K": 7.8, "100 K": 17.3, "200 K": 22.6, "298 K": 23.8, "600 K": 24.7, "1000 K": 24.8}, "isochoric_specific_heat_at_298_K_J_per_g_K": 0.166, "mean_on_site_force_constant_N_per_m": {"Nb": 173, "Pt": 183}, "rms_displacement_along_one_axis_at_298_K_Å": {"Nb": 0.061, "Pt": 0.058}, "rms_displacement_along_one_axis_at_0_K_Å": {"Nb": 0.034, "Pt": 0.028}, "rms_displacement_by_axis_at_298_K_Å": {"Nb": {"a": 0.06, "b": 0.064, "c": 0.059}, "Pt": {"a": 0.06, "b": 0.055, "c": 0.06}}}, "ground_state": {"method": "r²SCAN", "program": "dft", "energy_above_hull_meV_per_atom": 18, "magnetic_order": "antiferromagnetic"}, "notes_on_the_results": {"notes": ["The zone's boundary is listed only where a wave doubles the cell. The softest mode there has 55% of its kinetic energy on Pt and 45% on Nb, and moves the atoms mostly along b. Nb moves furthest.", "The spectrum has no gap wider than 6 cm⁻¹.", "The forces are those of its calculated antiferromagnetic order at 0 K.", "The remaining notes are on the crystal's structure and ground state.", "The crystal lies 18 meV per atom above another structure of this formula, one built by analogy with a form of VPt, in space group P4/mmm.", "DFT often gives a metal weak moments that the real one lacks, so this one's may not be real."]}, "run_times": {"this_property": ["r²SCAN single point, 30 runs (spin-polarised): from 24 s (8 atoms, 1,152 k-points) to 4.8 min (16 atoms, 576 k-points) on 16 vCPUs, summing to 86 min.", "phonopy, phonon spectrum and thermal properties from given force constants (4 atoms): 2 s on 4 vCPUs (AMD EPYC).", "phonopy, phonon density of states from given force constants (4 atoms): 2 s on 4 vCPUs (AMD EPYC).", "phonopy, phonon dispersion from given force constants (4 atoms): 1 s on 4 vCPUs (AMD EPYC).", "Together these used 23 vCPU-hours."]}}